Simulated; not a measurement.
{"material": "amorphous Mo₅₅Ni₃₄Co₁₁", "nominal_atomic_percent": {"Co": 11.0, "Mo": 55.0, "Ni": 34.0}, "how_its_cells_were_made": "The learned potential PET-OMat-S 1.0 cooled 6 melts of about 100 atoms (starting temperature 1900 to 2300 K) at 15 to 150 K/ps, with its pressure corrected to DFT's, to 45% of their starting temperature, and then to 300 K in a few ps. VASP, in r²SCAN at one k-point, with collinear spin from a ferromagnetic start, then relaxed each glass's atoms and volume at 0 K. So fast a quench leaves more disorder than a real glass has, and the composition may really crystallise or unmix.", "cell": "Number 6 of 6. One cell's values scatter about the glass's.", "atoms_in_the_cell": {"Co": 12, "Mo": 56, "Ni": 35}, "structure": {"method": "A learned potential's quench, relaxed in r²SCAN by VASP.", "cubic_cell_side_angstrom": 11.153, "positions_angstrom": {"Co": [[5.87, 8.86, 3.92], [11.15, 8.75, 9.85], [8.35, 10.02, 7.05], [5.89, 7.08, 5.77], [5.0, 4.43, 5.27], [1.19, 10.03, 3.78], [8.17, 2.83, 1.28], [2.7, 0.46, 9.7], [3.95, 3.88, 7.67], [9.05, 11.05, 10.7], [4.66, 9.5, 1.35], [0.67, 1.97, 9.06]], "Mo": [[4.32, 0.93, 0.35], [9.86, 6.6, 9.51], [1.81, 8.55, 6.47], [4.59, 8.04, 7.95], [1.33, 4.24, 7.74], [7.59, 7.59, 7.67], [9.77, 8.99, 0.7], [6.65, 2.21, 4.9], [4.61, 9.98, 10.04], [2.56, 3.34, 5.59], [8.58, 0.47, 2.0], [4.97, 11.03, 4.79], [10.54, 10.31, 5.78], [8.68, 1.4, 6.46], [5.43, 5.67, 10.26], [0.07, 11.07, 1.66], [0.52, 4.5, 10.15], [1.51, 6.96, 10.84], [3.23, 6.21, 6.39], [9.92, 2.07, 10.81], [7.08, 6.38, 3.39], [4.28, 2.36, 3.77], [7.16, 3.28, 10.0], [0.79, 8.2, 2.02], [8.1, 6.96, 0.25], [9.31, 4.74, 2.29], [9.88, 6.08, 7.0], [5.08, 1.65, 8.95], [1.61, 2.01, 3.35], [9.62, 3.19, 8.45], [2.6, 4.91, 3.49], [3.97, 10.71, 7.42], [0.98, 4.19, 1.45], [7.02, 9.79, 0.15], [9.96, 0.2, 8.44], [9.66, 3.67, 5.93], [5.89, 0.14, 2.47], [1.22, 10.87, 7.79], [5.68, 5.49, 7.8], [7.64, 9.03, 2.4], [1.44, 1.74, 0.41], [4.83, 4.83, 2.24], [2.44, 0.42, 5.29], [7.79, 10.87, 4.58], [7.5, 5.17, 5.87], [8.27, 8.16, 5.15], [2.28, 8.87, 9.03], [10.32, 8.54, 7.53], [0.87, 5.66, 5.54], [2.92, 3.18, 9.87], [0.33, 1.89, 6.41], [10.48, 1.0, 4.1], [5.73, 7.28, 1.22], [10.91, 7.93, 4.75], [4.47, 6.89, 3.86], [2.29, 9.71, 0.56]], "Ni": [[5.06, 3.44, 11.12], [6.39, 0.57, 6.89], [6.56, 10.08, 8.64], [9.09, 4.59, 10.85], [2.64, 1.82, 7.68], [9.42, 7.33, 2.66], [6.97, 4.85, 1.03], [3.96, 8.75, 5.54], [6.32, 7.92, 9.79], [0.99, 6.74, 8.23], [10.56, 6.31, 0.79], [6.82, 3.08, 7.42], [10.48, 2.44, 2.03], [3.13, 5.86, 9.06], [3.05, 0.32, 2.41], [0.42, 10.99, 10.32], [9.55, 5.8, 4.48], [4.6, 2.02, 6.33], [3.3, 2.97, 1.54], [7.73, 1.15, 8.91], [3.14, 5.16, 0.35], [9.87, 9.7, 3.33], [8.71, 2.58, 3.69], [0.35, 6.0, 3.03], [6.17, 9.4, 6.32], [0.02, 3.76, 4.02], [6.87, 1.14, 0.05], [3.41, 9.28, 3.27], [8.65, 8.95, 9.49], [3.15, 7.23, 1.77], [7.95, 5.19, 8.69], [5.95, 2.47, 1.86], [3.92, 7.64, 10.66], [2.11, 7.43, 4.08], [6.89, 4.04, 3.39]]}}, "density": {"method": "The volume that VASP's r²SCAN gave after the learned potential's quench.", "known_error": "Against 31 measured amorphous metals it was 3% high on average, and its root-mean-square error in a change was 9%.", "g_per_cm3": 9.74}}